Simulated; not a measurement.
{"title": "The residual resistivity of OsSi (CsCl type) with a long-range order of 0.75", "composition, at.%": {"Si": 50.0, "Os": 50.0}, "the perfect crystal": "OsSi (CsCl type), Pm-3m (221)", "series": ["The residual resistivity of OsSi (CsCl type) as it loses its order", "The residual resistivity of silicides with a long-range order of about 0.75"], "method": "The Kubo–Greenwood formula, summed by our own script on the levels and velocities of plane-wave PAW DFT in VASP 6.6.1, in PBEsol, r²SCAN and LDA, all on structures that PBEsol relaxed at 400 eV on 2×2×2 k-points. Each method has one self-consistent run on each cell, on 8 other inequivalent k-points, at 400 eV, with a Gaussian smearing of 0.1 eV and the PBE PAW datasets Si and Os. The moments are collinear and began parallel, but were free to turn over, and no other magnetic order was tried. Each spin's resistivity is fitted alone, and the two are combined in parallel, as if no spin flipped. PBEsol comes first, since r²SCAN tends to overestimate metals' moments. Since weak moments are easily lost, each run's charge first settled without spin, and moments of 1.2 μB on each Os then had 20 steps of plain mixing, before Pulay's. The atoms' relaxation had no spin. The perfect crystal was run without spin. A periodic cell conducts perfectly by itself, so each one's conductivity, as a mean over directions, was summed with an added scattering rate η of 0.1 to 0.5 eV (a Lorentzian's half width), and fitted to 1/(ρ + aη) + cη. The result is the cells' mean ρ, and the extrapolation is our own. The atoms are at rest, so it leaves out phonons, as well as grain boundaries, surfaces, spin–orbit coupling and localisation beyond the cell.", "structures found by": "Three supercells of different shapes each had 106 Si and 106 Os sites. In each, 13 random atoms of each element swapped places. The long-range order is 1 less the shares of each element's sites that hold the other, so that 0 is random. Each cell was shaken and relaxed on the learned potential PET-MAD, and PBEsol then relaxed its atoms and its cell. The disorder is frozen in, and wasn't annealed. We didn't calculate whether the crystal would hold so much, or would hold it in this form, so a real film may instead have other defects, clusters or a second phase.", "our tests": "We compared about 680 of our results with about 3 defects for each 100 sites, in PBEsol, with the dilute limit by another method and program, which they needn't match exactly. In hosts with ample carriers, about 530 defects with no spin gave a median of 0.99 times that limit, with four fifths between 0.78 and 1.22 times, and all between 0.3 and 2.5. Another 70 weak scatterers, whose limit is under 5 µΩ·cm, gave 0.8 to 2.3 times, and 34 that were run with spin 0.2 to 1.9. In semimetals and other hosts with few carriers, 46 gave 0.1 to 3.3 times. That leaves out the cases that we call unresolved and ten whose guests lay in another place, and no larger amount was compared. The functionals share these errors, so their spread is no bound on them.", "lab check": "This method narrowly passed its lab check on crystals. r²SCAN (or PBEsol, for three with moments) was off by a factor of 1.32 on average, where our limit for passing is 1.35, against the measured residual resistivities of 21 crystals with 2 to 26% of vacancies or solutes. It gave 0.6 to 1.3 times the measured value, but 3.5 times for one nitride whose perfect crystal is unstable. It put in the right order all ten pairs that differ only in amount, and whose measured values differ by over 20%. None had interstitials or exchanged atoms, and none was of NiAl, TiN, Ru, Mo, Rh or Ir.", "doubts": ["Spin–orbit coupling, which these values lack, raised the resistivity of a lone defect of their sort by 135% in our other runs.", "Some of these results are doubtful; see the notes after them."], "results": {"PBEsol": {"the residual resistivity, in µΩ·cm": 298, "the same from each cell alone, µΩ·cm": [310, 309, 274], "the same from η of 0.2 to 0.6 eV, µΩ·cm": 296, "the same for each spin alone, along the starting moments and against them, as a mean over the cells with spin, µΩ·cm": [600, 600], "the same for the perfect crystal, which should give zero, µΩ·cm": 1.2, "states at the Fermi level, per eV and atom": 0.26, "the perfect crystal's states there": 0.16, "energy over the perfect crystal, eV per atom": 0.224, "mean and largest size of an atom's moment, μB": [0.0, 0.0], "each cell's net moment and the sum of its atoms' moments' sizes, μB": [[0.0, 0.0], [0.0, 0.0], [0.0, 0.0]]}, "r²SCAN": {"the residual resistivity, in µΩ·cm": 336, "the same from each cell alone, µΩ·cm": [342, 350, 315], "the same from η of 0.2 to 0.6 eV, µΩ·cm": 333, "the same for each spin alone, along the starting moments and against them, as a mean over the cells with spin, µΩ·cm": [670, 670], "the same for the perfect crystal, which should give zero, µΩ·cm": 1.3, "states at the Fermi level, per eV and atom": 0.23, "the perfect crystal's states there": 0.14, "energy over the perfect crystal, eV per atom": 0.23, "mean and largest size of an atom's moment, μB": [0.0, 0.06], "each cell's net moment and the sum of its atoms' moments' sizes, μB": [[0.1, 0.1], [0.0, 0.0], [0.0, 0.0]]}, "LDA": {"the residual resistivity, in µΩ·cm": 287, "the same from each cell alone, µΩ·cm": [300, 299, 262], "the same from η of 0.2 to 0.6 eV, µΩ·cm": 285, "the same for each spin alone, along the starting moments and against them, as a mean over the cells with spin, µΩ·cm": [570, 570], "the same for the perfect crystal, which should give zero, µΩ·cm": 1.2, "states at the Fermi level, per eV and atom": 0.27, "the perfect crystal's states there": 0.16, "energy over the perfect crystal, eV per atom": 0.222, "mean and largest size of an atom's moment, μB": [0.0, 0.0], "each cell's net moment and the sum of its atoms' moments' sizes, μB": [[0.0, 0.0], [0.0, 0.0], [0.0, 0.0]]}}, "the methods' range, as % of their mean": 16, "each element's rough share of the states at the Fermi level within the atoms' spheres, in PBEsol, %": {"Si": 13, "Os": 87}, "the relaxed cells, in PBEsol": {"density, g/cm³": 13.7, "the perfect crystal's density, g/cm³": 14.3, "swelling over the perfect crystal with as many sites, % by volume (unsure by 0.5 points or more)": 4.1, "the largest principal strain of any cell against the perfect crystal, at equal volumes, % (unsure by up to 2 points)": 2.6, "rms move of the atoms from their sites, Å": 0.35, "shortest and typical distance from an atom of the first element to the nearest of the second, Å": {"Os–Os": [2.51, 2.8], "Os–Si": [2.27, 2.43], "Si–Si": [2.23, 2.64]}}, "the first cell": {"vectors, Å": [[0.014, -11.98, 5.815], [2.977, -6.057, -11.762], [14.96, 3.008, 2.969]], "atoms, Å": [["Si", 4.35, -10.27, -7.11], ["Si", 4.45, -16.63, -4.61], ["Si", 4.65, -13.48, -4.56], ["Si", 4.54, -13.45, -1.47], ["Si", 4.56, -10.53, -4.37], ["Si", 4.56, -10.49, -1.46], ["Si", 4.49, -10.6, 1.2], ["Si", 4.72, -10.42, 4.58], ["Si", 3.21, -12.05, 3.2], ["Si", 4.4, -7.39, -7.23], ["Si", 4.45, -7.59, -4.35], ["Si", 4.5, -7.55, -1.35], ["Si", 4.58, -7.39, 4.43], ["Si", 4.32, -4.68, -7.16], ["Si", 4.27, -4.66, -4.48], ["Si", 4.49, -4.6, -1.3], ["Si", 7.53, -10.36, -7.4], ["Si", 2.62, -5.62, 3.29], ["Si", 4.35, -13.64, 1.4], ["Si", 4.75, -1.49, -1.51], ["Si", 4.55, -1.51, 1.43], ["Si", 7.43, -16.49, -4.44], ["Si", 7.4, -13.7, -1.59], ["Si", 5.78, -15.35, -2.73], ["Si", 7.53, -10.56, -4.47], ["Si", 7.58, -10.51, -1.48], ["Si", 7.87, -10.39, 1.15], ["Si", 7.5, -10.17, 4.21], ["Si", 6.33, -11.91, 2.75], ["Si", 7.5, -7.51, -7.34], ["Si", 5.49, -8.45, -9.17], ["Si", 7.49, -7.43, -4.34], ["Si", 7.36, -7.5, -1.67], ["Si", 7.62, -7.31, 1.58], ["Si", 5.69, -8.66, 2.35], ["Si", 10.42, -13.41, -4.48], ["Si", 7.6, -4.58, -7.19], ["Si", 7.29, -4.45, -1.71], ["Si", 7.46, -4.37, 1.43], ["Si", 10.47, -10.55, -7.31], ["Si", 7.9, -1.71, -1.44], ["Si", 7.5, -1.42, 1.39], ["Si", 10.48, -7.52, -7.43], ["Si", 10.46, -16.43, -4.37], ["Si", 10.6, -13.46, -1.4], ["Si", 10.41, -10.55, -4.37], ["Si", 10.52, -10.41, 1.32], ["Si", 10.51, -7.59, -4.49], ["Si", 10.65, -7.56, -1.56], ["Si", 10.59, -7.36, 1.44], ["Si", 10.41, -7.4, 4.47], ["Si", 13.38, -13.38, -4.42], ["Si", 10.53, -4.55, -7.34], ["Si", 10.63, -4.63, -4.52], ["Si", 10.72, -4.84, -1.51], ["Si", 10.5, -4.67, 1.53], ["Si", 8.69, -6.02, -0.32], ["Si", 10.47, -4.47, 4.4], ["Si", 10.25, -1.5, -4.21], ["Si", 10.32, -1.76, 1.24], ["Si", 13.47, -7.6, -7.41], ["Si", 10.33, 1.67, 1.36], ["Si", 13.65, -13.51, -1.58], ["Si", 13.33, -10.48, -4.53], ["Si", 13.47, -10.37, -1.69], ["Si", 13.41, -10.37, 1.55], ["Si", 13.29, -10.57, 4.32], ["Si", 13.5, -7.69, -4.43], ["Si", 13.55, -7.65, -1.49], ["Si", 13.56, -7.56, 1.49], ["Si", 13.39, -7.54, 4.34], ["Si", 16.19, -13.37, -4.21], ["Si", 13.42, -4.55, -7.31], ["Si", 13.54, -4.68, -4.44], ["Si", 13.65, -4.66, -1.53], ["Si", 13.54, -4.66, 1.49], ["Si", 13.54, -4.5, 4.49], ["Si", 16.95, -10.44, -4.67], ["Si", 13.31, -1.56, -4.42], ["Si", 13.06, -1.53, -1.44], ["Si", 13.34, -1.97, 1.32], ["Si", 13.36, -1.55, 4.41], ["Si", 13.39, 1.66, 1.56], ["Si", 12.0, -0.05, 0.3], ["Si", 16.53, -4.46, -7.22], ["Si", 11.83, -0.06, 2.78], ["Si", 16.64, -10.66, -1.36], ["Si", 16.53, -10.47, 1.51], ["Si", 14.79, -11.75, 0.12], ["Si", 1.42, -13.32, 1.55], ["Si", 16.51, -7.46, -4.51], ["Si", 16.65, -7.53, -1.31], ["Si", 15.41, -8.99, -2.88], ["Si", 1.55, -10.48, -1.36], ["Si", 1.47, -10.4, 4.28], ["Si", 16.35, -4.63, -4.29], ["Si", 16.39, -4.59, -1.4], ["Si", 1.49, -7.55, -1.47], ["Si", 1.5, -7.7, 1.47], ["Si", 16.5, -1.41, -4.7], ["Si", 1.34, -4.45, -4.38], ["Si", 14.95, -2.75, -3.1], ["Si", 1.48, -4.62, -1.62], ["Si", 1.48, -4.33, 1.23], ["Si", 1.35, -1.48, -1.49], ["Si", 14.52, -0.34, 2.64], ["Os", 3.09, -11.63, -8.86], ["Os", 17.82, -14.72, -3.09], ["Os", 3.12, -14.86, -5.93], ["Os", 3.38, -15.05, -3.02], ["Os", 3.03, -11.9, -5.89], ["Os", 3.12, -12.1, -3.02], ["Os", 3.05, -12.03, -0.16], ["Os", 2.99, -8.84, -8.58], ["Os", 2.96, -8.92, -5.73], ["Os", 3.03, -9.06, -2.85], ["Os", 4.0, -6.99, 1.98], ["Os", 3.07, -9.0, 0.04], ["Os", 3.51, -9.34, 2.92], ["Os", 3.04, -5.98, -8.89], ["Os", 2.67, -6.0, -5.92], ["Os", 2.82, -6.07, -3.05], ["Os", 3.96, -4.24, 1.94], ["Os", 2.95, -5.98, -0.14], ["Os", 2.88, -3.08, -5.93], ["Os", 2.6, -2.96, -3.0], ["Os", 3.23, -2.87, -0.19], ["Os", 2.88, -0.01, -0.11], ["Os", 7.07, -13.94, -4.03], ["Os", 6.02, -15.08, -6.17], ["Os", 6.01, -11.91, -5.98], ["Os", 6.05, -11.83, -2.84], ["Os", 5.96, -12.15, 0.22], ["Os", 6.01, -8.94, -5.87], ["Os", 5.97, -8.99, -2.95], ["Os", 6.16, -9.08, 0.0], ["Os", 7.12, -7.8, 3.98], ["Os", 5.97, -8.93, 6.09], ["Os", 6.08, -5.95, -8.77], ["Os", 7.49, -4.45, -4.09], ["Os", 5.93, -6.03, -5.86], ["Os", 5.69, -6.09, -2.98], ["Os", 6.07, -6.06, -0.08], ["Os", 6.11, -5.66, 2.82], ["Os", 7.5, -1.81, -3.86], ["Os", 5.92, -3.11, -5.94], ["Os", 5.46, -3.24, -3.03], ["Os", 6.16, -2.99, -0.12], ["Os", 6.09, -2.81, 2.87], ["Os", 5.84, 0.03, 0.09], ["Os", 9.23, -14.94, -2.83], ["Os", 8.96, -11.98, -5.98], ["Os", 10.22, -10.67, -1.1], ["Os", 8.96, -12.04, -3.02], ["Os", 8.7, -12.38, -0.07], ["Os", 10.75, -10.66, 4.69], ["Os", 9.05, -11.67, 2.85], ["Os", 8.99, -9.02, -5.9], ["Os", 8.96, -9.04, -2.94], ["Os", 9.03, -8.49, -0.06], ["Os", 9.29, -8.86, 2.85], ["Os", 8.91, -8.83, 5.82], ["Os", 9.06, -5.95, -8.8], ["Os", 9.01, -6.08, -5.87], ["Os", 9.27, -6.14, -3.02], ["Os", 9.06, -5.95, 3.05], ["Os", 9.1, -3.14, -5.74], ["Os", 10.49, -1.33, -1.14], ["Os", 9.47, -3.31, -2.87], ["Os", 9.12, -3.61, -0.14], ["Os", 9.0, -2.98, 2.84], ["Os", 8.58, 0.23, -0.13], ["Os", 12.1, -15.04, -2.98], ["Os", 11.9, -11.94, -5.83], ["Os", 11.98, -12.04, -2.92], ["Os", 12.4, -11.96, -0.16], ["Os", 11.9, -11.98, 2.64], ["Os", 11.95, -9.01, -5.98], ["Os", 11.88, -9.08, -3.01], ["Os", 12.09, -9.02, -0.07], ["Os", 12.06, -8.93, 2.89], ["Os", 11.85, -8.69, 6.01], ["Os", 12.14, -6.06, -8.97], ["Os", 12.01, -6.09, -5.98], ["Os", 12.16, -6.17, -3.04], ["Os", 12.19, -6.18, -0.06], ["Os", 12.06, -6.0, 2.9], ["Os", 11.87, -5.87, 5.78], ["Os", 12.08, -3.08, -5.9], ["Os", 12.28, -3.24, -2.93], ["Os", 12.01, -3.4, -0.04], ["Os", 11.92, -3.06, 2.92], ["Os", 16.08, -13.11, -1.32], ["Os", 14.96, -3.3, -8.68], ["Os", 15.14, -11.37, -3.23], ["Os", 14.89, -12.07, 2.74], ["Os", 14.94, -9.01, -5.92], ["Os", 15.09, -9.13, -0.04], ["Os", 1.73, -10.91, 1.88], ["Os", 15.03, -9.03, 2.89], ["Os", 14.63, -9.18, 5.78], ["Os", 14.96, -6.1, -5.95], ["Os", 15.04, -6.32, -2.92], ["Os", 15.07, -6.16, 0.02], ["Os", 15.02, -6.0, 2.96], ["Os", 1.66, -7.66, 3.81], ["Os", 14.69, -6.31, 5.87], ["Os", 15.01, -3.23, -5.74], ["Os", 14.93, -3.17, 0.0], ["Os", 14.95, -2.97, 2.96], ["Os", 14.52, -0.22, 0.03], ["Os", 0.92, -1.88, 0.85]]}, "notes_on_the_results": {"doubts": ["Above about 300 µΩ·cm, localisation and the functionals' too small gaps matter, so the true value may be far higher.", "In the relaxation up to 11% of a cell's atoms on sites moved by over 0.6 Å, so the lattice has partly rebuilt itself, and the name says only how it began."]}, "run_times": ["relaxations with the learned potential PET-MAD, and not DFT, 4 runs (212 atoms): 20 to 929 s each on 4 vCPUs (Intel Xeon).", "PBEsol relaxation, in VASP, 9 runs (212 atoms): 716 to 6,571 s each on 32 vCPUs (AMD EPYC, Intel Xeon).", "r²SCAN single point with optical matrix elements, in VASP, 6 runs (212 atoms): 1,079 to 12,059 s each on 32 vCPUs (AMD EPYC, Intel Xeon).", "PBEsol single point with optical matrix elements, in VASP, 6 runs (212 atoms): 813 to 6,481 s each on 32 vCPUs (AMD EPYC).", "LDA single point with optical matrix elements, in VASP, 6 runs (212 atoms): 1,184 to 8,221 s each on 32 vCPUs (AMD EPYC, Intel Xeon)."]}